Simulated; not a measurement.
{"formula": "La3Ag4Au4", "space_group": "Immm", "property": "Bader charges", "method": {"name": "r²SCAN, with Bader's analysis of the density", "program": "our DFT code", "known_error": "In our tests on over 100 crystals, our DFT code's and VASP's mean charges of an element differed by 0.01 e in the median, and by about 0.3 e at most, in perchlorates, where our DFT code's match a calculation with all the electrons."}, "notes": ["Sites are numbered by element in the order of the structure's list, and are given only where an element's atoms differ by 0.05 e or more.", "A Bader charge is not an oxidation state: in a salt it's usually smaller, and in an alloy it also counts how the atoms share the space.", "Our own script averages the atoms' charges, and gives any maximum of the density on a bond between two like atoms of a non-metal or metalloid to those atoms.", "Electrons between the atoms, as in an electride, count as an atom's unless the density has a maximum there.", "The values leave out spin–orbit coupling."], "structure": {"cell": {"a": 3.833, "b": 4.442, "c": 30.377}, "sites": [["La", "2a", 0, 0, 0], ["La", "4j", 0.5, 0, 0.3553], ["Ag", "4i", 0, 0, 0.255], ["Ag", "4j", 0.5, 0, 0.0968], ["Au", "4i", 0, 0, 0.454], ["Au", "4j", 0.5, 0, 0.1868]], "relaxed_in": "r²SCAN", "starting_structure": "a calculated one from the Alexandria database"}, "values": {"mean_charges_e": {"La": 1.63, "Ag": -0.27, "Au": -0.95}, "charges_of_unlike_sites_e": {"Ag1": -0.05, "Ag2": -0.48, "Au1": -0.98, "Au2": -0.92}, "mean_basin_volumes_Å3": {"La": 22.5, "Ag": 21.6, "Au": 26.2}}, "ground_state": {"method": "r²SCAN", "program": "our DFT code", "energy_above_hull_meV_per_atom": 36, "magnetic_order": "none"}, "run_times": {"this_property": ["Our DFT code, r²SCAN single point with Bader charges (11 atoms, 400 k-points): 23 s on 16 vCPUs (Intel Xeon)."]}}